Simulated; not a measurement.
{"formula": "C12H44Cl6N6O4", "space_group": "P-1", "property": "spin–orbit splittings at the band edges", "method": {"name": "r²SCAN with spin–orbit coupling", "program": "dft", "known_error": "In our tests on 11 semiconductors with no atom heavier than tellurium, r²SCAN's split-off energies were typically 5% under the measured ones (in Carrier and Wei, arXiv:cond-mat/0403409), while its gaps are usually too narrow, and its spin splittings have had only one test against measurement (Sakano et al., arXiv:1205.3005)."}, "notes": ["The bands, and so the gap, were made self-consistent with spin–orbit coupling, with no atom moved.", "The crystal has an inversion, which with time reversal keeps every level twofold, so no band's spins are split.", "Coordinates of k are in the reciprocal axes of the conventional cell.", "The remaining notes are on the crystal's structure and ground state.", "In a crystal of molecules, the gap in r²SCAN+rVV10 was typically 35 to 45% narrower than by G₀W₀ in our tests."], "values": {"r²SCAN_gap_without_the_coupling_eV": 5.86, "r²SCAN_gap_with_the_coupling_eV": 5.86, "valence_top_at": "zone-boundary point k = (0.5, 0.5, 0.5)", "conduction_bottom_at": "Γ", "valence_spin_splitting_meV": 0, "valence_spin_splitting_coefficient_α_eV_Å": 0, "conduction_spin_splitting_meV": 0, "conduction_spin_splitting_coefficient_α_eV_Å": 0}, "structure": {"cell": {"a": 7.245, "b": 8.008, "c": 11.221, "alpha": 87.73, "beta": 77.83, "gamma": 88.61}, "sites": [["C", "2i", 0.0788, 0.1666, 0.2517], ["C", "2i", 0.1098, 0.7679, 0.7699], ["C", "2i", 0.1672, 0.6114, 0.5731], ["C", "2i", 0.2993, 0.7445, 0.5051], ["C", "2i", 0.3245, 0.9453, 0.1884], ["C", "2i", 0.3705, 0.9132, 0.3124], ["H", "2i", 0.0204, 0.3032, 0.8655], ["H", "2i", 0.0285, 0.9177, 0.2339], ["H", "2i", 0.0235, 0.6345, 0.5598], ["H", "2i", 0.0762, 0.1448, 0.3487], ["H", "2i", 0.0691, 0.5142, 0.7503], ["H", "2i", 0.1034, 0.7394, 0.8666], ["H", "2i", 0.1156, 0.0217, 0.1006], ["H", "2i", 0.1177, 0.7891, 0.3873], ["H", "2i", 0.1603, 0.5843, 0.0999], ["H", "2i", 0.1917, 0.2534, 0.2143], ["H", "2i", 0.2214, 0.8582, 0.7384], ["H", "2i", 0.2123, 0.4863, 0.5424], ["H", "2i", 0.2723, 0.8655, 0.5475], ["H", "2i", 0.2975, 0.5746, 0.719], ["H", "2i", 0.2719, 0.3859, 0.9583], ["H", "2i", 0.3029, 0.66, 0.3325], ["H", "2i", 0.3458, 0.833, 0.1352], ["H", "2i", 0.3403, 0.0214, 0.3701], ["H", "2i", 0.4032, 0.5337, 0.9113], ["H", "2i", 0.4173, 0.0414, 0.1389], ["H", "2i", 0.4477, 0.7097, 0.4979], ["H", "2i", 0.4793, 0.1184, 0.7004], ["O", "2i", 0.0713, 0.6306, 0.1702], ["O", "2i", 0.2851, 0.5058, 0.9671], ["N", "2i", 0.1263, 0.005, 0.1916], ["N", "2i", 0.1622, 0.6084, 0.7064], ["N", "2i", 0.2635, 0.7696, 0.3799], ["Cl", "2i", 0.1665, 0.1628, 0.5849], ["Cl", "2i", 0.2154, 0.1319, 0.9268], ["Cl", "2i", 0.423, 0.4318, 0.282]], "relaxed_in": "r²SCAN+rVV10", "starting_structure": "a measured one from the Crystallography Open Database"}, "ground_state": {"method": "r²SCAN+rVV10", "program": "dft", "energy_above_hull_meV_per_atom": 110, "magnetic_order": "none"}, "notes_on_the_results": {"notes": ["Without the coupling, the valence edge at the zone-boundary point k = (0.5, 0.5, 0.5) has three levels within 91 meV. With it, the second pair of levels there lies 39 meV lower than the first, and the third 106 meV lower. The closest fit to one threefold level has a split-off energy of 55 meV. That doesn't count as a value, since without the coupling another level lies only 169 meV beyond them, and may be among those pairs.", "Without the coupling, the conduction edge isn't a threefold level that lies clear of the other bands, so it gets no split-off energy."]}, "run_times": {"this_property": ["r²SCAN single point, 2 runs (72 atoms): 11 s (18 k-points) and 15 s (60 k-points) on 16 vCPUs.", "r²SCAN single point with band energies, 2 runs (72 atoms, 18 k-points): 13 s (bands at 14 k-points) and 26 s (bands at 95 k-points) on 16 vCPUs (AMD EPYC).", "r²SCAN+SOC single point with band energies (72 atoms, 18 k-points, with a search for the band edges over many further k-points): 24 s on 16 vCPUs (AMD EPYC).", "Together these used 24 vCPU-minutes."]}}